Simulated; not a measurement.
{"formula": "Sr2ZnWO6", "space_group": "I4/m", "property": "large polarons", "method": {"name": "r²SCAN, by Fröhlich's model and Feynman's solution of it, from the band masses, the Born charges and the vibrations at Γ", "program": "dft", "known_error": "In our tests on six simple semiconductors and halides, the electrons' coupling lay within 20% of the value that follows from measurements in five (listed by Devreese, arXiv:cond-mat/0004497) and was half of it in CuCl (whose measured phonon we took from memory), and holes, edges of d or f bands and compounds of Pb, Bi or Po weren't tested."}, "notes": ["Spin–orbit coupling is left out. Where an edge is made of the levels of W, other than s levels, it can change that carrier's mass severalfold, and the other values change with the mass.", "Masses are in electron masses, at the polar phonons' energy from each band edge, and α is the Fröhlich coupling. The model leaves out short-range forces, which can trap a carrier whatever its α.", "Here k is in the reciprocal vectors of the cell that is given.", "The remaining notes are on the crystal's structure and ground state.", "In a wide-gap oxide of Ti, V, Nb, Ta, Mo or W, the gap in r²SCAN is typically 0 to 15% below the measured edge of absorption, by our tests."], "caution": "Some of these results are doubtful; see the notes after them.", "structure": {"cell": {"a": 5.575, "c": 8.031}, "sites": [["Sr", "4d", 0, 0.5, 0.25], ["Zn", "2a", 0, 0, 0], ["W", "2b", 0, 0, 0.5], ["O", "4e", 0, 0, 0.2608], ["O", "8h", 0.2187, 0.3024, 0]], "relaxed_in": "r²SCAN", "starting_structure": "a calculated one from the Materials Project"}, "values": {"electron_frohlich_coupling": 4.15, "electron_polaron_binding_meV": 293, "electron_polaron_mass_m_e": 6.5, "hole_frohlich_coupling": null, "hole_polaron_binding_meV": null, "hole_polaron_mass_m_e": null, "mean_longitudinal_polar_phonon_meV": 67}, "ground_state": {"method": "r²SCAN", "program": "dft", "energy_above_hull_meV_per_atom": 0, "magnetic_order": "none"}, "notes_on_the_results": {"notes": ["ε∞ is 4.40 and ε₀ is 28.5, and 1/ε∞ − 1/ε₀, as a mean over directions, is 0.192. The longitudinal polar modes that screen most lie between 29 and 93 meV. One mean stands for them only roughly.", "Electrons, at the zone-boundary point k = (0.5, 0.5, 0): the conductivity mass is 2.1, and α uses ⟨√m⟩² = 2.2. Summed over the polar modes, α is 4.15, and with a mean phonon of 66 meV the length √(ħ/2mω) is 5.1 Å. The polaron is bound by 293 meV, and its mass is 6.5. With the band's anisotropy, the coupling adds to the polaron's mass, to first order, as α = 4.73 would in a round band. By direction and band, the masses run from about 1.3 to 6.9 or more, so one mass stands for them only roughly. So heavy a carrier, with so short a length, may really be a small polaron, which this model doesn't describe. Another valley at the zone-boundary point k = (0, 0, 1), 0.11 eV further from the gap, is left out.", "Holes, at the zone-boundary point k = (0.5, 0, 0.5): the conductivity mass is 1.0, and α uses ⟨√m⟩² = 1.6. Summed over the polar modes, α is 3.58, and with a mean phonon of 67 meV the length √(ħ/2mω) is 5.9 Å. That is only a few atomic spacings, so the model's values are rough, and the carrier may well trap itself and hop. The polaron is bound by 252 meV, and its mass is 2.8. With the band's anisotropy, the coupling adds to the polaron's mass, to first order, as α = 4.39 would in a round band. By direction and band, the masses run from about 0.54 to 46 or more, so one mass stands for them only roughly. The conductivity mass and the polaron's mass are unsure, since they depend on how the band is interpolated and averaged between the calculated directions. The band is no ellipsoid, and by a rough estimate its warping could change the polaron's mass by over a fifth. None of these numbers for the holes counts as a value, since in some directions their band turns back short of the energy at which its mass is fitted, so that the fitted masses jump from one direction to the next.", "Each band within 0.12 eV of an edge is calculated out to 0.4 Å⁻¹ from it, and interpolated smoothly between the calculated directions. The conductivity mass is from the carriers' mean squared speed in those bands, by Boltzmann's weights. Their kT is set to two fifths of the phonons' energy, so that a parabolic band's current would be carried at that energy.", "For the coupling and the range of masses, a band is taken as a parabola in each direction, which understates α and the polaron's mass where it flattens further out. Where it doesn't reach the phonons' energy, the parabola is fitted where it comes nearest to that, and is rough. In the coupling, a split-off band counts by its Boltzmann factor at 300 K, or is left out if it's over 0.04 eV away and flat in some direction. A polaron's mass is the conductivity mass times the factor that Feynman's whole solution gives for the ellipsoid that best fits its band.", "The lowest vibration at Γ, at 16 cm⁻¹, is too near zero to tell whether the crystal would distort."]}, "run_times": {"this_property": ["r²SCAN DFPT Γ-point phonons, permittivity and Born charges with their ground state (10 atoms, 4×4×4 k-mesh, 4×4×4 k-mesh for the field's response in a reduced basis): 70 s on 16 vCPUs (AMD EPYC).", "r²SCAN single point with band energies, 11 runs (10 atoms, 4×4×4 k-mesh): from 4 s (bands at 6 k-points) to 16 s (bands at 15 k-points) on 4 vCPUs (Intel Xeon), summing to 83 s.", "r²SCAN single point with band energies (10 atoms, 4×4×4 k-mesh, bands at 189 k-points): 9 s on 16 vCPUs (Intel Xeon).", "Together these used 27 vCPU-minutes."]}}